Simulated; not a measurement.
{"formula": "SbAs", "space_group": "R3m", "property": "relaxed structure and ground state", "method": {"name": "r²SCAN-L", "program": "VASP 6.6.1", "in_general": "The crystal is relaxed with density functional theory in VASP, a plane-wave PAW code, using r²SCAN-L, a meta-GGA functional that takes the density's Laplacian in place of the orbitals' kinetic energy, with spin. DFT starts from a learned potential's guess (PET-MAD or PET-OMat) where that lies near the starting structure, and from the starting structure too where the guess goes far. A few collinear magnetic orders are tried wherever a moment survives, and the relaxation keeps the starting symmetry unless such an order lowers it. All this is at 0 K, for perfectly ordered crystals, without zero-point energy, spin–orbit coupling, a Hubbard U or long-range dispersion forces. VASP gives the energies, forces and stresses, and our own optimiser moves the atoms and the cell, with the stress corrected for the finite cutoff. With moments it converges badly in VASP at these settings. In our tests on 16 small magnets a tenth of its runs failed, and only four crystals had a result after four or more hours on 16 CPUs. Four elements that it doesn't take here converged in it to energies that seem too low by over 0.1 eV per atom, and a compound could do the same.", "caveats": ["In our tests this functional took one or more elements, which it isn't run on, to energies that seem too low by over 0.1 eV per atom. A compound could do the same.", "SbAs is usually described with Sb and As sharing the one site of arsenic's structure. This is an ordered model of it, in R3m."]}, "structure": {"cell": {"a": 4.042, "c": 11.837}, "sites": [["Sb", "3a", 0, 0, 0.232], ["As", "3a", 0, 0, 0.78]], "relaxed_in": "r²SCAN-L", "starting_structure": "a guess, made by ordering Sb and As on the sites of arsenic's structure, in the cell of an entry of the Crystallography Open Database", "before_relaxation": {"space_group": "R3m", "cell": {"a": 4.025, "c": 10.837}, "sites": [["Sb", "3a", 0, 0, 0.232], ["As", "3a", 0, 0, 0.768]]}}, "values": {"volume_Å3_per_atom": 27.91, "density_g_per_cm3": 5.85, "formation_energy_eV_per_atom": 0.005, "band_gap_eV": 0.0, "magnetic_order": "none"}, "notes_on_the_results": {"notes": ["Relaxed SbAs: space group R3m, 2 atoms in the primitive cell, 27.91 Å³ per atom, 5.85 g/cm³", "Neighbours: Sb has 6 As (3 at 2.72 and 3 at 3.45 Å) [SbAs₃ trigonal pyramid]. As has 6 Sb (3 at 2.72 and 3 at 3.45 Å).", "The strongest bonds, judged by their lengths, form layers, and the shortest contact between those is Sb–As at 3.45 Å.", "Formation energy: 0.005 eV per atom, from rhombohedral Sb (space group R-3m) and grey As (space group R-3m).", "Magnetism: no moments survive from a start with parallel spins.", "Band gap (r²SCAN-L): none, as the valence and conduction bands overlap, by at least 0.53 eV. The density of states at the Fermi level, averaged over about 0.1 eV, is 0.13 per eV per atom."]}, "run_times": {"this_calculation": ["The learned potential PET-MAD, first guess at the structure, which DFT may not use (2 atoms): 29 s on 4 vCPUs (AMD EPYC).", "VASP, r²SCAN-L single point (2 atoms, 108 k-points, spin-polarised, light settings): 40 s on 4 vCPUs (AMD EPYC).", "The learned potential PET-OMat, finite-difference Hessian to precondition DFT's relaxation, 4 runs (2 atoms): 7 to 11 s each on 4 vCPUs, summing to 35 s.", "VASP, r²SCAN-L relaxation (2 atoms, 6×6×6 k-mesh, 4 steps): 9.7 min on 4 vCPUs (AMD EPYC).", "VASP, r²SCAN-L relaxation, 3 runs (2 atoms): from 15 min (800 k-points, 7 steps) to 49 min (1,024 k-points, 13 steps) on 16 vCPUs (AMD EPYC), summing to 96 min.", "VASP, r²SCAN-L single point with band energies (2 atoms, 800 k-points, bands at 1,028 k-points): 7.8 min on 4 vCPUs (AMD EPYC).", "Together these used 27 vCPU-hours."]}}